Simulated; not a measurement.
{"formula": "CdIn4As4S", "space_group": "R3m", "property": "surface energy and band edges", "of": {"face": "(1 1 -2 0)", "termination": "CdIn4As4S, with CdIn4As4S at 2.14 Å beneath it as cut"}, "method": {"name": "r²SCAN+rVV10 on a slab, with HSE06 for the band edges that are marked so", "program": "dft", "known_error": "In our tests on ten faces, ionisation energies were on average 0.4 eV off in HSE06 and 0.8 in r²SCAN, and up to 1.1 and 1.7 too low (MgO), and seven faces' affinities 0.3 and 0.4 eV off on average, and up to 0.9 and 1.2; the surface energy is untested."}, "notes": ["The cut breaks 6.2 In–As (2.61 to 2.62 Å) and 1.6 Cd–S (2.62 Å) bonds per nm², for the two new faces together.", "The slab is bare and stoichiometric. A learned potential (PET-OMat) chose its cut and starting positions, from which r²SCAN+rVV10 relaxed it, with its middle held. A reconstruction may have been missed."], "caution": "The crystal's structure or ground state is in some doubt; see the notes after the results.", "values": {"surface_energy_J_per_m2": 0.66, "ionisation_energy_eV": 5.06, "electron_affinity_eV": 4.89, "ionisation_energy_hse06_eV": 5.18, "electron_affinity_hse06_eV": 4.71, "gap_at_face_eV": 0.16, "tensile_surface_stress_averaged_over_directions_N_per_m": 0.4, "outer_atoms_move_out_from_slab_middle_A": {"Cd": -0.63, "As": 0.32, "In": -0.45, "S": -0.14}}, "structure": {"cell": {"a": 4.275, "c": 52.262}, "sites": [["Cd", "3a", 0, 0, 0], ["In", "3a", 0, 0, 0.1996], ["In", "3a", 0, 0, 0.3983], ["In", "3a", 0, 0, 0.6003], ["In", "3a", 0, 0, 0.7988], ["As", "3a", 0, 0, 0.1489], ["As", "3a", 0, 0, 0.5496], ["As", "3a", 0, 0, 0.7481], ["As", "3a", 0, 0, 0.9504], ["S", "3a", 0, 0, 0.3504]], "relaxed_in": "r²SCAN+rVV10", "starting_structure": "a calculated one from the Materials Project", "slab": {"atoms": 80, "thickness_A": 17.1, "surface_cell": {"a": 7.41, "b": 17.59, "gamma": 81.9}}}, "ground_state": {"method": "r²SCAN+rVV10", "program": "dft", "energy_above_hull_meV_per_atom": 13, "magnetic_order": "none"}, "notes_on_the_results": {"notes": ["The remaining notes are on the crystal's structure and ground state.", "In r²SCAN+rVV10, a gap as narrow as this crystal's is often half the real one, or less."]}, "run_times": {"this_property": ["The learned potential PET-OMat, first guess at the structure, which DFT may not use (10 atoms): 10 s on 4 vCPUs (AMD EPYC).", "The learned potential PET-OMat, screening and relaxations of candidate slabs, 4 runs (at most 128 atoms): from 32 s (1 face) to 3.7 min (14 faces) on 16 vCPUs (Intel Xeon), summing to 6.8 min.", "r²SCAN+rVV10 relaxation in a fixed cell, 4 runs (6 k-points, cell with vacuum): from 83 s (50 atoms, 4 steps) to 3.4 min (80 atoms, 6 steps) on 16 vCPUs (AMD EPYC), summing to 8.9 min.", "r²SCAN+rVV10 single point, 24 runs: from 19 s (10 atoms, 112 k-points) to 11 min (100 atoms, 28 k-points, cell with vacuum) on 16 vCPUs (AMD EPYC), summing to 89 min.", "r²SCAN+rVV10 single point (10 atoms, 128 k-points): 36 s on 4 vCPUs (AMD EPYC).", "r²SCAN+rVV10 single point with band energies, 2 runs (80 atoms, cell with vacuum): 4.7 min (7 k-points, bands at 15 k-points) and 5.5 min (8 k-points, bands at 17 k-points) on 16 vCPUs (AMD EPYC).", "r²SCAN+rVV10 single point with band energies, 2 runs (10 atoms, bands at 1 k-point): 11 s (64 k-points) and 13 s (100 k-points) on 4 vCPUs (AMD EPYC).", "HSE06 single point (10 atoms, 64 k-points): 31 s on 16 vCPUs (AMD EPYC).", "HSE06 single point with band energies (10 atoms, 64 k-points, bands at 3 k-points): 47 s on 16 vCPUs (AMD EPYC).", "HSE06 single point (50 atoms, 3 k-points, cell with vacuum): 27 min on 16 vCPUs (AMD EPYC).", "HSE06 single point (50 atoms, 4 k-points, cell with vacuum): 35 min on 32 vCPUs (AMD EPYC).", "Together these used 57 vCPU-hours.", "These runs were for 8 cuts of its faces together."]}}